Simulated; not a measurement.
{"formula": "WMoO6", "space_group": "R3m", "property": "Raman spectrum", "method": {"name": "harmonic modes at Γ, from force constants, Born charges and Raman tensors by perturbation theory in r²SCAN, with Placzek's formula for a powder's areas at 532 nm and 300 K, off resonance", "program": "The DFT code, with our own scripts for the modes, their symmetries and their areas", "known_error": "In our tests on 40 insulators, half of 110 measured Raman lines were met within 1.4%, and nine in ten within 7%; none of those crystals had an imaginary mode at Γ."}, "notes": ["Strongest means of largest area. Widths aren't calculated, and a narrow line may stand taller.", "A mode whose frequency is imaginary or zero has no Raman strength.", "Only a few kinds of bond are examined in naming a mode's motion, so it may also stretch others.", "Polar modes are given at their transverse frequencies, with only the Raman area that is scattered within about 15 cm⁻¹ of those. Their longitudinal and oblique waves scatter at other frequencies, and are left out of the lines, the total and the shares.", "A negative frequency is an imaginary one.", "The values leave out spin–orbit coupling.", "The remaining notes are on the crystal's structure and ground state.", "The gap in r²SCAN is typically 20 to 30% too narrow, by our tests."], "caution": "Some of these results are doubtful; see the notes after them.", "structure": {"cell": {"a": 5.403, "c": 13.37}, "sites": [["W", "3a", 0, 0, 0], ["Mo", "3a", 0, 0, 0.4995], ["O", "9b", 0.1656, 0.8344, 0.6045], ["O", "9b", 0.1663, 0.8337, 0.1048]], "relaxed_in": "r²SCAN", "starting_structure": "a calculated one from the Alexandria database"}, "values": {"lines_allowed_by_symmetry": 12, "strongest_line_cm-1": null, "strongest_line_percent_of_area": null, "strongest_line_efficiency_1e-9_per_cm_per_sr": null, "total_efficiency_1e-9_per_cm_per_sr": null, "lines": [{"frequency_cm-1": -49, "symmetry": "E", "area_percent_of_strongest": null, "kinetic_energy_and_motion": "O 90%"}, {"frequency_cm-1": 239, "symmetry": "E", "area_percent_of_strongest": null, "kinetic_energy_and_motion": "W 38%, O 37%, Mo 25%"}, {"frequency_cm-1": 288, "symmetry": "E", "area_percent_of_strongest": null, "kinetic_energy_and_motion": "O 95%"}, {"frequency_cm-1": 299, "symmetry": "A1", "area_percent_of_strongest": null, "kinetic_energy_and_motion": "O 53%, W 42%"}, {"frequency_cm-1": 314, "symmetry": "E", "area_percent_of_strongest": null, "kinetic_energy_and_motion": "O 73%, Mo 25%"}, {"frequency_cm-1": 340, "symmetry": "A1", "area_percent_of_strongest": null, "kinetic_energy_and_motion": "Mo 67%, O 26%"}, {"frequency_cm-1": 428, "symmetry": "E", "area_percent_of_strongest": null, "kinetic_energy_and_motion": "O 99%"}, {"frequency_cm-1": 437, "symmetry": "A1", "area_percent_of_strongest": null, "kinetic_energy_and_motion": "O 100%"}, {"frequency_cm-1": 674, "symmetry": "E", "area_percent_of_strongest": null, "kinetic_energy_and_motion": "O 95%; stretches Mo–O and W–O"}, {"frequency_cm-1": 793, "symmetry": "A1", "area_percent_of_strongest": null, "kinetic_energy_and_motion": "O 97%; stretches Mo–O and W–O"}, {"frequency_cm-1": 812, "symmetry": "E", "area_percent_of_strongest": null, "kinetic_energy_and_motion": "O 86%; stretches W–O and Mo–O"}, {"frequency_cm-1": 1060, "symmetry": "A1", "area_percent_of_strongest": null, "kinetic_energy_and_motion": "O 99%; stretches W–O and Mo–O"}], "optical_modes_by_where_symmetry_allows_them": {"Raman and infrared": "5A1 + 7E", "neither Raman nor infrared": "2A2"}, "mean_electronic_permittivity": 5.17}, "ground_state": {"method": "r²SCAN", "program": "dft", "energy_above_hull_meV_per_atom": 23, "magnetic_order": "none"}, "notes_on_the_results": {"notes": ["By the unsettled areas, the line of largest area above 50 cm⁻¹, at 674 cm⁻¹ and of symmetry E, has an efficiency of 3704 × 10⁻⁹ per cm and steradian, and 27% of the area of all the transverse lines above 50 cm⁻¹. Together, they have 13877 × 10⁻⁹ per cm and steradian.", "The line at 314 cm⁻¹ is 83% as strong as the strongest, so a small error could make them change places.", "No strongest line or area counts as a value, since the structure is unstable as calculated.", "For the three strongest lines by the unsettled areas, the sites with at least 15% of the kinetic energy are: O2 (52%) and O1 (43%) in the E line at 674 cm⁻¹; O2 (37%), O1 (36%) and Mo (25%) in the E line at 314 cm⁻¹; O2 (54%) and O1 (43%) in the A1 line at 793 cm⁻¹. An element's sites are numbered in the structure's order.", "With a least direct gap of only 2.38 eV in r²SCAN, the Raman strengths are rough, and in our test a gap of 1.2 eV gave ZnO the wrong strongest line. They grow fast as a gap narrows, so any error in the gap shows in them, and a laser of 2.33 eV that is near the real gap, or above it, gives other strengths, by resonance.", "An imaginary frequency means that in r²SCAN the crystal would distort along that vibration. Moving the atoms along the vibration at 50i cm⁻¹ would lower the space group to R3.", "An imaginary mode, A2 at 50i cm⁻¹, isn't Raman-active, and so isn't among the lines.", "Its harmonic spectrum, by frozen waves, has a mode of 50i cm⁻¹ at Γ, so the crystal may distort at 0 K, and all of this is for the undistorted structure.", "The remaining notes are on the crystal's structure and ground state.", "Another structure of this formula, one from our own calculations in space group Pmn2_1, lies 19 meV per atom below the crystal."]}, "run_times": {"this_property": ["r²SCAN DFPT Γ-point phonons, permittivity and Born charges with their ground state (8 atoms, 5×5×5 k-mesh, further k-points of its own for the field's response): 17 s on 16 vCPUs (AMD EPYC).", "r²SCAN DFPT Raman tensors and χ⁽²⁾ with their ground state (8 atoms, 5×5×5 k-mesh, further k-points of its own for the field's response): 39 s on 16 vCPUs (AMD EPYC).", "Together these used 15 vCPU-minutes."]}}